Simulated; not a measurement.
{"formula": "Be3Mn4Si3O12Te", "space_group": "P-43n", "property": "refractive index and optical absorption", "method": {"name": "r²SCAN+U by independent particles, moved to HSE06's gap, without excitons, local fields, phonons or spin–orbit coupling", "program": "dft", "known_error": "We have no test on magnets, and in our tests on 54 other crystals with direct gaps over 1.2 eV, it missed the refractive index measured below the gap by 3% on average."}, "notes": ["In a magnet one shift for all transitions is crude, and those within an ion's own shell, which colour many such crystals, are missing. Its magnetic order, with its orbitals, has less symmetry than the given structure, and so adds to any difference between polarisations. Domains, or warmth, would average that part out. If p, d or f levels of Te form a band edge, spin–orbit coupling mixes them, which can brighten a weak or forbidden transition, though not one that parity forbids, and can shrink the spread between polarisations.", "Spin–orbit coupling, which is left out, narrows the band gap by an estimated 0.11 eV, and may move the onsets by as much.", "The onsets share the error of HSE06's gap. We have no test on such salts of divalent manganese, and in our tests on ten ionic halides without moments, to which it gave 4 to 6 eV, HSE06 was 1.1 to 2.6 eV narrower than the measured band gap.", "The remaining notes are on the crystal's structure and ground state.", "In our tests on oxides, the gap in r²SCAN with a U missed measured ones by 0.5 eV on average, and was about as often too wide as too narrow.", "With spin–orbit coupling a gap in r²SCAN+U is usually too narrow, so it needn't be nearer the real one than the gap without.", "r²SCAN+U can choose the wrong magnetic order, or give one to a crystal that really has none."], "caution": "Some of these results are doubtful; see the notes after them.", "values": {"refractive_index_at_long_wavelengths": 1.8, "electronic_permittivity": 3.24, "refractive_index_at_589_nm": 1.84, "abbe_number": 30, "onset_of_direct_absorption_at_1_per_μm_eV": 4.54, "onset_above_band_gap_eV": 0.11, "onset_of_direct_absorption_at_10_per_μm_eV": 5.16, "direct_absorption_at_589_nm_per_μm": 0, "efficiency_of_an_ideal_solar_cell_0.5_μm_thick_by_direct_absorption_percent": 0.0}, "structure": {"cell": {"a": 8.435}, "sites": [["Be", "6c", 0.25, 0.5, 0], ["Mn", "8e", 0.188, 0.188, 0.188], ["Si", "6d", 0.25, 0, 0.5], ["O", "24i", 0.0737, 0.356, 0.6443], ["Te", "2a", 0, 0, 0]], "relaxed_in": "r²SCAN+U (U = 1.7 eV on Mn)", "starting_structure": "a calculated one from the Materials Project"}, "ground_state": {"method": "r²SCAN+U", "program": "dft", "energy_above_hull_meV_per_atom": 0, "magnetic_order": "antiferromagnetic"}, "notes_on_the_results": {"notes": ["Every transition is moved up by 0.69 eV, which makes the least direct gap 4.43 eV, as in HSE06. That is also its band gap.", "The transition across r²SCAN+U's least direct gap, at Γ, is forbidden or nearly so: its Kane energy 2|p|²/m is under 0.01 eV. The first transition at that point whose mean Kane energy is 1 eV or more lies 0.03 eV higher.", "Some polarisation reaches 1 per μm at 4.50 eV, and at 4.73 eV all of them do, a spread of 0.22 eV.", "Up to 11 eV, the mean ε₂, smoothed by 0.1 eV, has peaks of 3.9 at 5.5 eV and 2.9 at 8.8 eV.", "The order of its spins splits polarisations that the given structure makes alike, so the spread of the onsets is unsure, and the birefringence may owe something to that order.", "The remaining notes are on the crystal's structure and ground state.", "The ground state's band edges weren't searched for again with spin–orbit coupling, so its gap with that may be too wide."]}, "run_times": {"this_property": ["HSE06 single point with band energies (46 atoms, 3×3×3 k-mesh, bands at 6 k-points, spin-polarised): 1.8 min on 32 vCPUs (AMD EPYC).", "r²SCAN+U single point with independent-particle optics (46 atoms, 5×5×5 k-mesh, 337 bands, k·p interpolation between the k-points, spin-polarised): 6.1 min on 16 vCPUs (AMD EPYC).", "r²SCAN+U single point with independent-particle optics (46 atoms, 5×5×5 k-mesh, 1 k-point for the optics, 117 empty bands, spin-polarised): 3.2 min on 16 vCPUs (AMD EPYC).", "Together these used 3.4 vCPU-hours."]}}